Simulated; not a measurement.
{"formula": "NbW5Mo4", "space_group": "P4/mmm", "property": "vacancy", "of": {"defect": "Nb vacancy", "ends_as": "W on Nb's site beside a vacancy of W", "charge": 0}, "method": {"name": "r²SCAN supercell, relaxed in a fixed cell", "program": "dft", "known_error": "In 25 pure metals the vacancy's energy was 0.3 eV from the measured one on average and up to 1.1 eV off; no alloy or metallic compound was checked, and of magnetic compounds only two oxides, whose O vacancies were 0.3 and 0.9 eV too high."}, "notes": ["It is in a supercell of 90 atoms that repeats every 9.5 Å.", "In the compound the chemical potential of Nb is at most its element's, and wherever it is lower, the vacancy costs less by as much.", "The values leave out spin–orbit coupling."], "caution": "Some of these results are doubtful; see the notes after them.", "values": {"formation_energy_with_its_atom_put_in_its_element_eV": 3.57, "the_same_with_no_atom_moved_eV": 4.45, "element_as": "bcc Nb (space group Im-3m)", "change_of_net_moment_muB": 0.0}, "structure": {"cell": {"a": 3.171, "c": 15.888}, "sites": [["Nb", "1a", 0, 0, 0], ["W", "1d", 0.5, 0.5, 0.5], ["W", "2h", 0.5, 0.5, 0.104], ["W", "2h", 0.5, 0.5, 0.302], ["Mo", "2g", 0, 0, 0.2021], ["Mo", "2g", 0, 0, 0.4007]], "relaxed_in": "r²SCAN", "starting_structure": "a calculated one from the Alexandria database"}, "ground_state": {"method": "r²SCAN", "program": "dft", "energy_above_hull_meV_per_atom": 25, "magnetic_order": "none"}, "notes_on_the_results": {"notes": ["The energy with no atom moved is rough, since it adds the gain by relaxing as found on the relaxation's coarser k-points.", "Relaxing moves the nearest atoms: 8 W by 0.02 to 2.78 Å inwards; 4 Nb by 0.03 Å inwards on average; 2 Mo by 0.01 Å inwards. One W atom moves into the empty site and leaves its own, so the defect is an antisite beside a vacancy of W. The distances that shorten by 0.4 Å or more, to under 3.6 Å, are 2 W–W from 3.17 to 2.75 Å, 3 W–W from 4.55 to 2.76 Å, 1 W–W from 3.31 to 2.77 Å, 1 W–W from 5.57 to 2.77 Å, 2 Nb–W from 5.28 to 3.18 Å and 1 Mo–W from 5.36 to 3.21 Å.", "The final run's finer k-points raised the vacancy's energy by 0.10 eV, which is included. A learned potential (PET-OMat) gave DFT its first guess. It also pushed the atoms around this vacancy to look for other minima, and the lowest that it reached in that way led DFT to the form that counts. Such a search can miss a still lower one. Also relaxed: the same site from its first guess, 0.74 eV higher (its largest move is W's 0.03 Å). That comparison is only on the relaxation's coarser k-points."]}, "run_times": {"this_property": ["The learned potential PET-OMat, relaxations of a supercell with a vacancy (89 atoms, 1 defect position): 39 s on 16 vCPUs (Intel Xeon).", "r²SCAN relaxation in a fixed cell, 3 runs (18 k-points): from 37 s (89 atoms, 5 steps) to 3.6 min (89 atoms, 4 steps) on 16 vCPUs, summing to 7.2 min.", "r²SCAN single point, 6 runs (89 atoms): from 38 s (18 k-points) to 7.9 min (100 k-points) on 16 vCPUs, summing to 18 min.", "r²SCAN single point, 2 runs (10 atoms): 12 s (162 k-points) and 35 s (900 k-points) on 4 vCPUs (Intel Xeon).", "Together these used 6.9 vCPU-hours.", "Its runs, timed or not, include those on the perfect crystal, but not any shared ones behind its element's energy."]}}